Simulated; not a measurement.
{"material": "amorphous SiO₂/largely crystalline HfO₂ with an oxide layer of 75% Tc and 25% Te", "family": "dipole layers between amorphous silica and largely crystalline hafnia", "design": {"dopant": "Te", "codopant": "Tc", "share": 75}, "added_cations_1e14_per_cm2": {"Tc": 5.44, "Te": 1.81}, "method": "Learned potentials made this structure. NEP89 quenched the two films, and PET-MAD relaxed them, and then, with every mass set to 25 u, melted the middle of the stack at 5000 K, held it at 3200 K for 4.5 ps, cooled it to 1400 K in 9 ps and then to 100 K, and relaxed it. r²SCAN at 500 eV (PAW, Γ point, dipole correction) then relaxed it for up to 12 steps, towards 0.12 eV/Å. Atoms tagged 0 stayed where the potentials put them, and those tagged 2 moved as one body. The undoped stacks' and crystalline oxides' values were calculated beforehand in the DFT code, with the same PAW files. A threshold shift is the vacuum step of a blank, which is the same stack with a layer of HfO₂, less this stack's. In trials with Tc alone, no chain of bonds joined the silica to the hafnia in 8 of 11 cells. The shift of such a cell is that of two separate faces with the oxide between them, and not of a bonded gate stack.", "check_against_measurements": "This method missed its check: for six elements, differences between mean shifts were 0.32 V off, where 0.25 was allowed and predicting no change gives 0.44. That supports a large change's direction, and not its size. The other quantities are unchecked. No measured shift was compared for Tc. No measured shift was compared for Te.", "limits": "There is no silicon channel, gate metal or fixed charge, and the layer was put at the interface by hand. The potentials have no explicit long-range electrostatics. PET-MAD's energies favour large dipoles more than r²SCAN's do, so it probably exaggerates differences between layers. The slab's free faces can set its gap. The melt's height is fixed by an assumed volume for each oxide, which the added thickness mostly repeats.", "note": "This is one small glass. Its step scatters from glass to glass by 0.6 to 1.2 V, depending on the layer, so only the mean of many is a prediction. A state's shares are as the DFT code divides it among the atoms, and another division would give other shares.", "zero_of_the_shifts": "The blank only adds HfO₂ to HfO₂, which should shift nothing, yet its vacuum step lies 0.26 ± 0.05 V from that of the stack with no layer, for an unknown cause. So the zero of these shifts is unsure by about that much, and those from the blank were mostly more negative than the measured ones.", "r2SCAN": {"vacuum_step_hafnia_less_silica_eV": 0.123, "slab_gap_eV": 1.404, "highest_filled_state_shares": {"O": 0.95, "Si": 0.0, "Hf": 0.05, "Tc": 0.0, "Te": 0.0}, "lowest_empty_state_shares": {"O": 0.48, "Si": 0.0, "Hf": 0.03, "Tc": 0.49, "Te": 0.0}, "threshold_shift_V": -1.413, "largest_force_left_eV_per_angstrom": 0.134, "dopants": {"Tc": {"effective_coordination_number": 3.95, "oxygen_bond_angstrom": 1.723, "share_of_its_oxygens_on_Si": 0.0, "share_of_its_oxygens_on_Hf": 0.4}, "Te": {"effective_coordination_number": 3.19, "oxygen_bond_angstrom": 1.919, "share_of_its_oxygens_on_Si": 0.57, "share_of_its_oxygens_on_Hf": 0.14}}, "Si_O_Si_bridges": 46, "oxygens_on_one_Si": 4, "O_O_bonds": 0}, "structure_from_the_learned_potentials": {"cell_angstrom": [10.5, 10.5, 32.0], "elements": "O O O Si O Si Si Si Si O O O Si O O Si O O Si O Si O O Si O Si O Si O Si O O O O O Si O O Si O Si O O O O O O Si O O O O O O O Si O Si Si Si Si O Si O O O O O Si O O O O Hf O Hf Hf O O O O O O O O O Hf Hf O O O Hf O Hf O O O O Hf O Hf O O O Hf O Hf Hf O O O O Hf Hf Hf O Hf Hf O Hf O O O Hf Hf Hf O O O Hf O Hf O O O O O O O O Hf O O O Tc O O O O O O O O Tc Tc Tc O O O O O Te O Tc O O O O Te O O O Tc O O O O", "tags": "101001111001011111000011000010001111110101010010000100011110101101010100221221221222211121211122222122112111212212211112111122121221112121111222111111111111111111111111111111111", "positions_angstrom": [[3.015, 5.183, 10.292], [8.64, 5.703, 7.685], [2.226, 9.756, 9.248], [5.654, 4.928, 6.875], [6.681, 10.021, 8.984], [5.331, 0.266, 8.6], [0.841, 4.054, 12.109], [3.352, 5.322, 11.887], [1.664, 4.838, 9.414], [6.353, 4.644, 8.321], [8.553, 8.902, 7.566], [1.511, 2.611, 12.395], [1.719, 0.686, 8.666], [9.924, 6.438, 14.56], [6.734, 2.969, 13.256], [8.986, 0.551, 11.402], [4.508, 0.531, 9.967], [0.029, 0.569, 11.902], [2.967, 1.622, 6.097], [2.766, 3.223, 5.786], [8.082, 9.222, 9.064], [2.188, 3.916, 8.155], [8.033, 7.746, 9.72], [1.484, 1.23, 11.566], [8.873, 7.211, 5.538], [7.969, 4.474, 8.532], [9.904, 9.843, 5.526], [2.728, 4.519, 6.739], [7.786, 8.784, 19.095], [0.227, 0.651, 6.067], [0.451, 7.987, 6.907], [4.494, 1.259, 5.603], [7.955, 0.276, 12.697], [8.996, 10.11, 10.082], [8.082, 5.024, 10.079], [3.455, 8.801, 8.763], [1.454, 1.577, 9.973], [5.202, 4.386, 14.996], [8.563, 2.838, 6.144], [2.844, 0.417, 11.966], [8.208, 5.837, 6.114], [8.094, 1.954, 11.094], [2.876, 1.287, 7.691], [5.471, 1.238, 12.156], [8.455, 3.114, 7.758], [5.592, 3.574, 6.01], [1.933, 5.124, 12.655], [9.53, 8.482, 6.353], [0.432, 0.506, 7.682], [6.58, 5.996, 6.067], [1.726, 0.815, 5.404], [4.358, 8.072, 9.879], [4.114, 5.325, 7.001], [0.811, 6.047, 8.693], [7.326, 1.817, 5.728], [7.784, 6.524, 10.724], [4.961, 9.22, 12.016], [4.406, 0.178, 11.548], [4.917, 7.732, 11.346], [1.43, 6.865, 7.441], [7.037, 1.62, 12.342], [1.761, 5.754, 6.29], [5.192, 3.433, 13.613], [0.63, 4.211, 10.497], [8.563, 4.352, 5.458], [4.45, 4.204, 12.399], [5.712, 1.647, 7.842], [4.452, 9.65, 7.794], [5.797, 2.002, 6.271], [6.266, 6.818, 11.278], [2.737, 7.598, 8.072], [9.898, 2.016, 5.763], [8.267, 3.106, 24.782], [9.741, 10.104, 26.167], [3.782, 6.688, 20.275], [9.743, 3.105, 26.167], [1.904, 8.354, 25.064], [6.801, 10.222, 20.959], [0.537, 4.853, 26.534], [3.017, 6.604, 24.779], [9.627, 4.79, 22.766], [5.738, 6.606, 24.585], [8.596, 1.356, 26.595], [3.344, 4.855, 26.593], [8.265, 6.608, 24.783], [1.723, 3.056, 20.853], [5.484, 3.076, 22.503], [2.564, 8.31, 21.0], [0.536, 8.355, 26.537], [4.334, 1.322, 22.491], [5.736, 10.105, 24.586], [5.59, 10.114, 22.535], [4.18, 4.366, 21.881], [0.082, 6.586, 22.52], [0.49, 3.104, 24.579], [5.785, 1.354, 26.542], [3.019, 3.105, 24.778], [8.596, 8.357, 26.596], [4.49, 3.104, 26.169], [4.176, 9.092, 21.696], [7.154, 1.356, 25.071], [3.343, 1.356, 26.592], [5.289, 2.428, 17.152], [1.668, 10.178, 20.948], [7.155, 4.856, 25.069], [6.95, 8.581, 22.941], [5.879, 3.117, 19.076], [0.263, 10.137, 22.48], [0.488, 10.104, 24.58], [6.912, 4.616, 22.886], [0.488, 6.605, 24.58], [8.597, 4.857, 26.594], [8.082, 8.46, 21.292], [7.152, 8.356, 25.072], [1.906, 4.853, 25.064], [1.657, 1.396, 22.871], [2.601, 4.928, 20.852], [2.87, 1.399, 21.032], [9.63, 8.39, 22.692], [4.488, 10.104, 26.17], [1.643, 8.353, 22.863], [6.293, 7.247, 20.695], [1.637, 4.841, 22.782], [8.131, 4.695, 21.345], [1.905, 1.355, 25.063], [9.741, 6.605, 26.166], [2.183, 10.095, 16.513], [5.785, 4.854, 26.539], [5.6, 7.126, 18.064], [4.488, 6.603, 26.169], [5.74, 3.104, 24.585], [8.198, 1.316, 21.29], [9.329, 10.129, 20.949], [8.947, 4.216, 15.428], [3.343, 8.355, 26.591], [8.912, 6.568, 21.081], [0.536, 1.356, 26.534], [6.936, 1.358, 22.941], [0.085, 10.256, 18.233], [9.635, 1.365, 22.748], [0.314, 3.088, 22.457], [3.016, 10.105, 24.779], [8.265, 10.106, 24.782], [5.784, 8.355, 26.544], [1.751, 10.118, 18.137], [3.889, 6.808, 12.187], [7.708, 3.503, 17.863], [4.473, 2.168, 20.066], [1.534, 4.628, 16.025], [9.276, 9.012, 16.101], [6.808, 5.056, 19.645], [1.357, 6.605, 20.96], [5.081, 9.806, 18.931], [8.921, 7.39, 15.926], [6.713, 10.065, 18.575], [1.724, 5.846, 17.193], [2.496, 1.025, 18.859], [9.335, 3.078, 20.918], [6.765, 9.993, 16.906], [10.298, 2.581, 17.256], [4.503, 4.666, 19.062], [4.04, 3.188, 16.042], [2.292, 8.611, 18.905], [5.429, 6.318, 19.496], [1.752, 5.106, 18.787], [8.802, 6.586, 12.002], [0.466, 7.012, 16.945], [6.82, 2.944, 20.928], [8.653, 5.406, 13.568], [7.261, 1.231, 18.997], [8.169, 1.575, 15.844], [3.222, 6.557, 16.913], [8.782, 2.936, 16.61], [7.526, 7.273, 14.926], [4.274, 2.235, 14.353], [9.928, 4.164, 12.874], [8.431, 6.683, 17.371]]}, "structure_after_r2SCAN": {"cell_angstrom": [10.5, 10.5, 32.0], "elements": "O O O Si O Si Si Si Si O O O Si O O Si O O Si O Si O O Si O Si O Si O Si O O O O O Si O O Si O Si O O O O O O Si O O O O O O O Si O Si Si Si Si O Si O O O O O Si O O O O Hf O Hf Hf O O O O O O O O O Hf Hf O O O Hf O Hf O O O O Hf O Hf O O O Hf O Hf Hf O O O O Hf Hf Hf O Hf Hf O Hf O O O Hf Hf Hf O O O Hf O Hf O O O O O O O O Hf O O O Tc O O O O O O O O Tc Tc Tc O O O O O Te O Tc O O O O Te O O O Tc O O O O", "tags": "101001111001011111000011000010001111110101010010000100011110101101010100221221221222211121211122222122112111212212211112111122121221112121111222111111111111111111111111111111111", "positions_angstrom": [[3.038, 5.245, 10.239], [8.64, 5.703, 7.685], [2.233, 9.757, 9.242], [5.654, 4.928, 6.875], [6.681, 10.021, 8.984], [5.333, 0.268, 8.603], [0.902, 4.084, 12.149], [3.435, 5.361, 11.818], [1.677, 4.851, 9.414], [6.353, 4.644, 8.321], [8.553, 8.902, 7.566], [1.471, 2.598, 12.412], [1.719, 0.686, 8.666], [9.921, 6.717, 14.478], [6.851, 3.046, 13.12], [9.026, 0.534, 11.384], [4.523, 0.557, 9.967], [0.068, 0.521, 11.875], [2.967, 1.622, 6.097], [2.766, 3.223, 5.786], [8.082, 9.222, 9.064], [2.188, 3.916, 8.155], [8.013, 7.737, 9.686], [1.503, 1.23, 11.571], [8.873, 7.211, 5.538], [7.969, 4.474, 8.532], [9.904, 9.843, 5.526], [2.728, 4.519, 6.739], [7.59, 9.211, 19.082], [0.227, 0.651, 6.067], [0.451, 7.987, 6.907], [4.494, 1.259, 5.603], [7.994, 0.303, 12.678], [9.02, 10.077, 10.076], [8.082, 5.025, 10.074], [3.462, 8.802, 8.758], [1.467, 1.582, 9.973], [5.5, 4.708, 14.753], [8.563, 2.838, 6.144], [2.885, 0.451, 11.966], [8.208, 5.837, 6.114], [8.157, 1.936, 11.028], [2.876, 1.287, 7.691], [5.526, 1.267, 12.148], [8.455, 3.114, 7.758], [5.592, 3.574, 6.01], [2.08, 5.076, 12.662], [9.53, 8.482, 6.353], [0.432, 0.506, 7.682], [6.58, 5.996, 6.067], [1.726, 0.815, 5.404], [4.392, 8.093, 9.86], [4.114, 5.325, 7.001], [0.811, 6.047, 8.693], [7.326, 1.817, 5.728], [7.798, 6.532, 10.715], [5.004, 9.256, 11.996], [4.447, 0.219, 11.553], [4.949, 7.77, 11.335], [1.43, 6.865, 7.441], [7.096, 1.65, 12.289], [1.761, 5.754, 6.29], [5.362, 3.628, 13.488], [0.678, 4.242, 10.536], [8.563, 4.352, 5.458], [4.625, 4.305, 12.209], [5.712, 1.647, 7.842], [4.45, 9.663, 7.789], [5.797, 2.002, 6.271], [6.285, 6.841, 11.278], [2.737, 7.598, 8.072], [9.898, 2.016, 5.763], [8.052, 3.508, 24.793], [9.526, 10.508, 26.178], [3.563, 6.998, 20.254], [9.528, 3.508, 26.178], [1.688, 8.757, 25.074], [6.577, 10.635, 20.948], [0.322, 5.256, 26.545], [2.802, 7.007, 24.79], [9.423, 5.191, 22.767], [5.522, 7.009, 24.596], [8.38, 1.759, 26.606], [3.129, 5.258, 26.604], [8.05, 7.011, 24.794], [1.444, 3.485, 20.852], [5.295, 3.46, 22.546], [2.36, 8.703, 21.016], [0.321, 8.758, 26.548], [4.144, 1.71, 22.308], [5.521, 10.508, 24.597], [5.37, 10.488, 22.528], [3.99, 4.704, 21.797], [-0.163, 7.013, 22.549], [0.275, 3.507, 24.59], [5.57, 1.757, 26.553], [2.804, 3.508, 24.789], [8.381, 8.76, 26.606], [4.275, 3.506, 26.18], [4.009, 9.366, 21.718], [6.939, 1.759, 25.082], [3.128, 1.758, 26.603], [5.173, 2.887, 17.04], [1.493, 10.562, 20.946], [6.94, 5.259, 25.08], [6.744, 8.981, 22.924], [5.675, 3.51, 19.05], [0.07, 10.543, 22.485], [0.272, 10.506, 24.591], [6.697, 5.001, 22.888], [0.273, 7.008, 24.591], [8.382, 5.26, 26.605], [7.876, 8.873, 21.281], [6.937, 8.759, 25.083], [1.691, 5.256, 25.074], [1.447, 1.808, 22.85], [2.327, 5.317, 20.982], [2.624, 1.84, 20.935], [9.413, 8.811, 22.698], [4.272, 10.507, 26.181], [1.428, 8.767, 22.872], [6.091, 7.66, 20.587], [1.442, 5.24, 22.832], [7.906, 5.097, 21.351], [1.69, 1.758, 25.074], [9.526, 7.008, 26.177], [1.791, 10.378, 16.487], [5.57, 5.257, 26.55], [5.368, 7.618, 18.048], [4.273, 7.006, 26.18], [5.525, 3.507, 24.596], [7.973, 1.71, 21.316], [9.13, 10.55, 20.965], [9.04, 4.54, 15.55], [3.128, 8.758, 26.602], [8.686, 6.972, 21.114], [0.321, 1.759, 26.545], [6.707, 1.758, 22.964], [-0.212, 10.405, 18.315], [9.407, 1.763, 22.78], [0.058, 3.467, 22.482], [2.8, 10.508, 24.79], [8.05, 10.509, 24.794], [5.569, 8.758, 26.555], [1.452, 10.411, 18.13], [3.893, 6.866, 12.154], [7.519, 3.958, 17.828], [4.12, 2.654, 19.84], [1.264, 4.592, 16.268], [9.166, 9.203, 16.071], [6.566, 5.431, 19.727], [1.125, 7.018, 20.993], [4.87, 10.239, 18.901], [8.938, 7.554, 16.008], [6.5, 10.462, 18.525], [1.622, 5.989, 17.151], [2.132, 1.374, 18.802], [9.088, 3.465, 20.933], [6.576, 10.362, 16.858], [9.958, 2.642, 17.41], [4.497, 5.151, 18.647], [4.145, 3.806, 15.861], [2.136, 8.958, 18.895], [5.186, 6.717, 19.431], [1.651, 5.535, 18.829], [8.839, 6.631, 11.959], [0.482, 7.25, 16.773], [6.549, 3.284, 20.925], [8.731, 5.557, 13.599], [7.034, 1.64, 18.931], [7.83, 2.041, 15.764], [3.167, 6.46, 16.638], [8.583, 3.248, 16.656], [7.509, 7.286, 15.098], [4.331, 2.622, 14.314], [10.034, 4.315, 12.96], [8.556, 6.965, 17.533]]}, "run_times": ["melt and quench of 2 cells with the learned potential PET-MAD, 64 runs (177 atoms): 2,347 to 5,969 s each on 4 vCPUs (AMD EPYC, Intel Xeon).", "r²SCAN relaxation, 125 runs (177 atoms): 145 to 1,381 s each on 16 vCPUs (AMD EPYC, Intel Xeon).", "HSE06 single point, 3 runs (177 atoms): 746 to 1,164 s each on 16 vCPUs (AMD EPYC)."]}